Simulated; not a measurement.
{"series": "Loss of X from In(OH)X2 as a radical, in the gas", "what_changes": "the ligand X", "about": "These values are gathered from the members' own records, and the series may have further members that aren't given here. A pair of members is compared in the methods that have both. The methods disagree on it if two put it in opposite orders, each by more than any stated margin, and it's otherwise too close to tell if one is within that margin. Signs are counted likewise. A percentage is null where the mean size is within the margin. Agreement between methods doesn't show that they're right.", "quantities": [{"quantity": "the reaction's enthalpy at 298 K, in kJ/mol", "methods_and_checks": ["Single points, in Gaussian bases, on PBE0-D3(BJ) structures, with shared vibrational and spin–orbit terms. CCSD(T) is in a triple-zeta basis, with MP2's correction to quadruple zeta. A member may never have been made. The check that follows covers only the members that are marked as within it. On 36 measured main-group bond enthalpies (nearly all to H, halogens or alkyls, and none of them to Ga or In), ωB97M-V is off by a mean of 10 kJ/mol (3.1%), and passes the marks that were set beforehand."], "members": [{"member": "InH2(OH) (X = H)", "ωB97M-V": 294.1, "PBE0-D3(BJ)": 277.8, "r²SCAN-D4": 277.6, "ωB97M(2)": 291.4, "CCSD(T)": 292.6}, {"member": "InMe2(OH) (X = Me)", "ωB97M-V": 262.4, "PBE0-D3(BJ)": 248.8, "r²SCAN-D4": 230.1, "ωB97M(2)": 262.7, "CCSD(T)": 258.4}, {"member": "InF2(OH) (X = F)", "ωB97M-V": 436.0, "PBE0-D3(BJ)": 418.8, "r²SCAN-D4": 426.3, "ωB97M(2)": 435.1, "CCSD(T)": 435.0}, {"member": "InCl2(OH) (X = Cl)", "ωB97M-V": 366.0, "PBE0-D3(BJ)": 356.4, "r²SCAN-D4": 355.6, "ωB97M(2)": 363.8, "CCSD(T)": 358.5}, {"member": "In(NMe2)2(OH) (X = NMe2, dimethylamido)", "note": "The DFT code warned of In(NMe2)(OH) in CCSD(T) (large singles), so that method's value is less sure.", "ωB97M-V": 227.6, "PBE0-D3(BJ)": 203.0, "r²SCAN-D4": 180.0, "ωB97M(2)": 234.5, "CCSD(T)": 232.4}], "agreement": {"margin": 4.0, "all methods": {"on_each_member's_sign": {"agree": 5, "disagree": 0}, "on_each_pair's_order": {"agree": 10, "disagree": 0}}, "PBE0-D3(BJ) against ωB97M-V": {"on_each_member's_sign": {"agree": 5, "disagree": 0}, "on_each_pair's_order": {"agree": 10, "disagree": 0}, "mean_difference": -16.3, "mean_absolute_difference_as_percent_of_the_mean_size": 5.1, "mean_absolute_difference_in_changes_between_members_as_percent_of_their_mean_size": 6.5}, "r²SCAN-D4 against ωB97M-V": {"on_each_member's_sign": {"agree": 5, "disagree": 0}, "on_each_pair's_order": {"agree": 10, "disagree": 0}, "mean_difference": -23.3, "mean_absolute_difference_as_percent_of_the_mean_size": 7.3, "mean_absolute_difference_in_changes_between_members_as_percent_of_their_mean_size": 18.8}, "ωB97M(2) against ωB97M-V": {"on_each_member's_sign": {"agree": 5, "disagree": 0}, "on_each_pair's_order": {"agree": 10, "disagree": 0}, "mean_difference": 0.28, "mean_absolute_difference_as_percent_of_the_mean_size": 0.8, "mean_absolute_difference_in_changes_between_members_as_percent_of_their_mean_size": 4.2}, "CCSD(T) against ωB97M-V": {"on_each_member's_sign": {"agree": 5, "disagree": 0}, "on_each_pair's_order": {"agree": 10, "disagree": 0}, "mean_difference": -1.84, "mean_absolute_difference_as_percent_of_the_mean_size": 1.2, "mean_absolute_difference_in_changes_between_members_as_percent_of_their_mean_size": 5.3}}}, {"quantity": "the length of the bond that breaks, in Å", "methods_and_checks": ["Relaxed in PBE0-D3(BJ), in the DFT code. On 33 measured gas-phase bond lengths, PBE0-D3(BJ) is off by a mean of 0.009 Å (0.5%), and passes the marks that were set beforehand."], "members": [{"member": "InH2(OH) (X = H)", "PBE0-D3(BJ)": 1.715}, {"member": "InMe2(OH) (X = Me)", "PBE0-D3(BJ)": 2.148}, {"member": "InF2(OH) (X = F)", "PBE0-D3(BJ)": 1.935}, {"member": "InCl2(OH) (X = Cl)", "PBE0-D3(BJ)": 2.308}, {"member": "In(NMe2)2(OH) (X = NMe2, dimethylamido)", "PBE0-D3(BJ)": 2.013}]}]}